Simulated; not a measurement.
{"formula": "Cu3Mo2O10", "space_group": "P2_1/c", "property": "relaxed structure and formation energy", "method": {"name": "r²SCAN", "program": "dft", "known_error": "On oxides and halides in our tests, it missed measured formation enthalpies by 0.07 eV per atom and volumes by 1% on average. Its competing phases and elements may have used one too. Put on one zero, their energies agreed within 0.13 meV per atom in nine of ten, but about one magnetic run in fifty ended in another state."}, "notes": ["A learned potential took the relaxation's first steps, and DFT finished it. No distortion of lower symmetry was looked for, except any that an order of spins or orbitals brings, so the crystal may be unstable against one.", "The hull is built from a list of measured and predicted phases of these elements, in the same method. Most of those were relaxed by a learned potential and then loosely by DFT, which in a few left the potential's cell as it was.", "In our tests the cohesive energies of 22 transition metals missed by 0.4 eV per atom on average, and a compound carries its elements' errors in proportion.", "A label such as Cu1 counts that element's sites, in the structure's order.", "The formation energy is relative to fcc Cu, bcc Mo and O₂ molecules.", "Our list of phases has no other structure of this formula, so none was compared.", "r²SCAN can choose the wrong magnetic order, or give one to a crystal that really has none."], "caution": "Some of these results are doubtful; see the notes after them.", "values": {"formation_energy_eV_per_atom": -1.36, "energy_above_hull_meV_per_atom": 65, "cohesive_energy_eV_per_atom": 4.78, "band_gap_eV": 0.33, "gap_is_direct": false, "least_direct_gap_eV": 0.46, "density_g_per_cm3": 4.36, "volume_Å3_per_atom": 13.79, "magnetic_order": "ferromagnetic", "kind_of_order_is_decided_in_this_method": false, "net_moment_μB_per_formula_unit": 1.0, "dimensions_of_bonding": 3, "is_polar": false, "nearest_neighbours_Å": {"Mo–O": 1.72, "Cu–O": 1.81}, "neighbours": {"Cu1": "6 O (2 at 1.81, 2 at 1.84 and 2 at 2.58 Å) [CuO₄ square]", "Cu2": "5 O (4 at 1.85 to 1.92 and 1 at 2.27 Å)", "Mo": "4 O (1 at 1.72, 2 at 1.78 and 1 at 1.80 Å) [MoO₄ tetrahedron]", "O1 and O2": "1 Mo at 1.78 to 1.80 Å and 1 Cu at 1.84 to 1.86 Å (Mo–O–Cu 126 to 151°)", "O3": "3 Cu (1 at 1.81 and 2 at 1.85 Å)", "O4": "1 Mo at 1.78 Å and 2 Cu at 1.92 and 2.58 Å", "O5": "1 Mo at 1.72 Å and 1 Cu at 2.27 Å (Mo–O–Cu 150°)"}, "shortest_distances_of_other_pairs_Å": {"Cu–Cu": 2.89, "Cu–Mo": 3.25}, "lowest_mixture_of_other_formulas": [{"formula": "CuMoO4", "space_group": "P-1", "share_of_atoms": 0.8, "formation_energy_eV_per_atom": -1.65, "structure_is_from": "the Materials Project"}, {"formula": "Cu3O4", "space_group": "P2_1/c", "share_of_atoms": 0.156, "formation_energy_eV_per_atom": -0.668, "structure_is_by_analogy": true}, {"formula": "O2", "space_group": "C2/m", "share_of_atoms": 0.044, "formation_energy_eV_per_atom": -0.028, "structure_is_from": "the Materials Project"}], "energy_above_that_mixture_meV_per_atom": 65}, "structure": {"cell": {"a": 5.393, "b": 13.6, "c": 7.559, "beta": 131.73}, "sites": [["Cu", "2a", 0, 0, 0], ["Cu", "4e", 0.3392, 0.0702, 0.5388], ["Mo", "4e", 0.4766, 0.6535, 0.4266], ["O", "4e", 0.0961, 0.6141, 0.1485], ["O", "4e", 0.1831, 0.1229, 0.056], ["O", "4e", 0.2476, 0.5181, 0.8154], ["O", "4e", 0.4696, 0.0928, 0.8413], ["O", "4e", 0.4779, 0.7213, 0.9566]], "relaxed_in": "r²SCAN", "before_relaxation": {"source": "a calculated one from the Alexandria database", "space_group": "P2_1/c", "cell": {"a": 5.562, "b": 13.858, "c": 7.753, "beta": 132.42}, "sites": [["Cu", "2a", 0, 0, 0], ["Cu", "4e", 0.3403, 0.0715, 0.5368], ["Mo", "4e", 0.4752, 0.6525, 0.4307], ["O", "4e", 0.0915, 0.6146, 0.1515], ["O", "4e", 0.1895, 0.1206, 0.0517], ["O", "4e", 0.2524, 0.5173, 0.817], ["O", "4e", 0.4717, 0.0934, 0.8375], ["O", "4e", 0.4828, 0.7223, 0.9609]]}}, "notes_on_the_results": {"notes": ["Another state ties with parallel spins, which are shown by convention.", "Through its 6 O, Cu1 shares edges with 2 Cu, and corners with 2 Cu (Cu–O–Cu 129°) and 4 Mo. Through its 5 O, Cu2 shares edges with 2 Cu, and corners with 1 Cu (Cu–O–Cu 129°) and 3 Mo. Through its 4 O, Mo shares corners with 5 Cu.", "The magnetic order is undecided, since the lowest states are too close to rank with confidence.", "The gap depends on the order: in r²SCAN and on the same k-points, another state, with opposed spins and no net moment, has a gap that is 0.15 eV wider.", "The band gap is indirect, from Γ to the zone-boundary point k = (0.5, 0, 0). Both edges of the gap belong to the majority spin. The least direct gap within one spin lies at the zone-boundary point k = (0.5, 0, 0). Here k is in the reciprocal axes of the conventional cell.", "In r²SCAN, a gap as narrow as this crystal's is often half the real one, or less."]}, "run_times": {"relaxation_and_ground_state": ["The learned potential PET-MAD, first guess at the structure, which DFT may not use (30 atoms): 15 s on 4 vCPUs (AMD EPYC).", "r²SCAN single point, 21 runs: from 9 s (30 atoms, 56 k-points, light settings) to 87 s (60 atoms, 32 k-points, spin-polarised, light settings) on 16 vCPUs (AMD EPYC), summing to 14 min.", "r²SCAN relaxation (30 atoms, 56 k-points, spin-polarised, 9 steps): 53 s on 16 vCPUs (AMD EPYC).", "r²SCAN single point, 2 runs (60 atoms, 28 k-points, spin-polarised, light settings): 98 s to 1.8 min each on 16 vCPUs (AMD EPYC).", "r²SCAN single point with band energies, 2 runs (30 atoms, 120 k-points, spin-polarised): 52 s (bands at 10 k-points) and 1.7 min (bands at 127 k-points) on 16 vCPUs (AMD EPYC).", "Together these used 5.7 vCPU-hours."]}}